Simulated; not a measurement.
{"formula": "UPtGa", "space_group": "P-62m", "property": "relaxed structure and formation energy", "method": {"name": "r²SCAN", "program": "dft", "known_error": "On compounds of Pa to Cm in our tests, with or without rVV10, it missed over 50 measured formation enthalpies by 0.07 to 0.08 eV per atom and 147 volumes by 2.2% on average."}, "notes": ["A learned potential took the relaxation's first steps, and DFT finished it. No distortion of lower symmetry was looked for, except any that an order of spins or orbitals brings, so the crystal may be unstable against one.", "The values with spin–orbit coupling rest on a further run, with no atom moved and the spins started along c. All the others leave it out. With Pa to Cm we haven't tested the coupling's effect on the formation energy, which can differ much between functionals.", "The hull is built from a list of measured and predicted phases of these elements, in the same method. Most of those were relaxed by a learned potential and then loosely by DFT, which in a few left the potential's cell as it was.", "In our tests the cohesive energies of 22 transition metals missed by 0.4 eV per atom on average, and a compound carries its elements' errors in proportion.", "In our tests the cohesive energies of Th to Cm missed by up to 1 eV per atom.", "The states at the Fermi level are averaged over about 0.1 eV.", "A label such as Pt1 counts that element's sites, in the structure's order.", "The formation energy is relative to α-U, fcc Pt and α-Ga.", "A partly filled 5f shell has several states in r²SCAN, and a calculation can end in one that is up to 0.1 eV per atom above the lowest, with another gap and another ranking of the magnetic orders. In our tests, r²SCAN's volumes for metals with moments on uranium ran from 4% too small to 7% too large.", "The moments on uranium are the spins alone, without the orbital moment, which opposes the spin and is usually as large or larger. The real moments on uranium, and their order, may be quite different, and in many such metals they vanish.", "Uranium has no stable isotope, so this crystal is radioactive.", "DFT can miss strong correlation in the 5f bands of uranium, so the real states at the Fermi level may be quite different.", "r²SCAN can give a metal moments that are too large, or that the real one lacks, and can choose the wrong order."], "caution": "Some of these results are doubtful; see the notes after them.", "structure": {"cell": {"a": 7.134, "c": 4.067}, "sites": [["U", "3f", 0.4185, 0, 0], ["Pt", "1a", 0, 0, 0], ["Pt", "2d", "1/3", "2/3", 0.5], ["Ga", "3g", 0.759, 0, 0.5]], "relaxed_in": "r²SCAN", "before_relaxation": {"source": "a calculated one from the Materials Project", "space_group": "P-62m", "cell": {"a": 7.059, "c": 4.121}, "sites": [["U", "3f", 0.4234, 0, 0], ["Pt", "1a", 0, 0, 0], ["Pt", "2d", "1/3", "2/3", 0.5], ["Ga", "3g", 0.7602, 0, 0.5]]}}, "values": {"formation_energy_eV_per_atom": -0.849, "energy_above_hull_meV_per_atom": 0, "cohesive_energy_eV_per_atom": 5.51, "band_gap_eV": 0.0, "states_at_fermi_level_per_eV_per_atom": 0.6, "unenhanced_sommerfeld_coefficient_mJ_per_K2_per_mol_of_atoms": 1.41, "density_g_per_cm3": 13.97, "volume_Å3_per_atom": 19.92, "magnetic_order": "antiferromagnetic", "kind_of_order_is_decided_in_this_method": true, "net_moment_μB_per_formula_unit": 0.0, "formation_energy_with_spin_orbit_eV_per_atom": -0.86, "band_gap_with_spin_orbit_eV": 0.0, "states_at_fermi_level_with_spin_orbit_per_eV_per_atom": 0.67, "dimensions_of_bonding": 3, "is_polar": false, "nearest_neighbours_Å": {"Pt–Ga": 2.66, "U–Pt": 2.95}, "neighbours": {"U": "5 Pt (4 at 2.95 and 1 at 2.99 Å), 6 Ga (2 at 3.17 and 4 at 3.30 Å) and 4 U at 3.71 Å", "Pt1": "6 Ga at 2.66 Å and 3 U at 2.99 Å", "Pt2": "3 Ga at 2.77 Å and 6 U at 2.95 Å", "Ga": "4 Pt (2 at 2.66 and 2 at 2.77 Å), 2 Ga at 2.98 Å and 6 U (2 at 3.17 and 4 at 3.30 Å)"}, "lowest_mixture_of_other_formulas": [{"formula": "U3Pt4Ga2", "space_group": "C2/m", "share_of_atoms": 0.75, "formation_energy_eV_per_atom": -0.892, "structure_is_from": "Alexandria"}, {"formula": "UGa2", "space_group": "P6/mmm", "share_of_atoms": 0.25, "formation_energy_eV_per_atom": -0.388, "structure_is_from": "the Materials Project"}], "energy_above_that_mixture_meV_per_atom": -83}, "measured": ["Measured: Sommerfeld coefficient 24 mJ/(K²·mol of atoms) (Fe2P type).", "Measured: Sommerfeld coefficient 24 mJ/(K²·mol of atoms) (ZrNiAl type, low-temperature C/T, lowest T or extrapolated to 0 K).", "Measured: band gap 0 eV (ZrNiAl type, a metal, no gap).", "Measured: saturation moment per atom 0.4 μB (Fe2P type, polycrystal, 4.2 K, spontaneous moment)."], "notes_on_the_results": {"notes": ["Learned potentials relaxed some other structures of this formula and put them higher, and DFT didn't calculate them, so one may still be lower. The nearest is in space group P6_3/mmc, and is estimated to lie about 35 meV per atom higher.", "The relaxed crystal is itself among the listed phases, one from the Materials Project, and the Materials Project or the COD lists a sample in its space group.", "In its magnetic order, a distortion shifts atoms by up to 0.02 Å, which is averaged out in the structure that is given."]}, "run_times": {"relaxation_and_ground_state": ["r²SCAN single point, 9 runs: from 36 s (9 atoms, 225 k-points, light settings) to 3.8 min (9 atoms, 588 k-points, spin-polarised) on 4 vCPUs (AMD EPYC), summing to 18 min.", "r²SCAN single point, 12 runs (18 atoms, spin-polarised): from 58 s to 9.2 min (both of those: 180 k-points, light settings) on 16 vCPUs (AMD EPYC), summing to 41 min.", "r²SCAN single point (18 atoms, 288 k-points, spin-polarised): 16 min on 32 vCPUs (AMD EPYC).", "r²SCAN relaxation, 5 runs (spin-polarised): from 2.1 min (9 atoms, 243 k-points, 7 steps) to 28 min (18 atoms, 135 k-points, 5 steps) on 16 vCPUs (AMD EPYC), summing to 62 min.", "r²SCAN relaxation, with its SCF unconverged (18 atoms, 135 k-points, spin-polarised): 5.3 min on 16 vCPUs (AMD EPYC).", "r²SCAN single point, with its SCF unconverged (18 atoms, 288 k-points, spin-polarised): 11 min on 16 vCPUs (AMD EPYC).", "r²SCAN single point with band energies (18 atoms, 288 k-points, bands at 102 k-points, spin-polarised): 4.8 min on 16 vCPUs (AMD EPYC).", "r²SCAN single point with density of states (18 atoms, 48 k-points, 384-point k-mesh for the density of states, spin-polarised): 72 s on 16 vCPUs (AMD EPYC).", "r²SCAN+SOC single point with density of states (18 atoms, 48 k-points, 384-point k-mesh for the density of states): 10 min on 16 vCPUs (AMD EPYC).", "Together these used 46 vCPU-hours."]}}